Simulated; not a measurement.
{"formula": "Cu3PdBr8", "space_group": "C2/m", "property": "electric field gradients and quadrupole couplings", "method": {"name": "r²SCAN+U+rVV10 (U = 3 eV on Cu)", "program": "dft", "known_error": "In our tests on 74 crystals, none a known magnet or with a U, 83 quadrupole couplings lay typically 10% from the measured ones, but small ones can be far off, and in four salts with nearly degenerate d orbitals Fe's Mössbauer splittings were mostly 1.6 to 3 times too large."}, "notes": ["The gradients are for atoms at rest. Vzz is the tensor's principal value of largest size. A coupling is the size of eQVzz/h, for the isotope's tabulated quadrupole moment Q (Stone, IAEA, INDC(NDS)-0833, 2021). A site's number counts its element's sites in the structure's order.", "The remaining notes are on the crystal's structure and ground state.", "A non-collinear magnetic order, of which none was calculated, may be lower.", "In our tests on five chlorides and bromides, the gap in r²SCAN with a U was up to 1.5 eV too narrow.", "r²SCAN+U+rVV10 can choose the wrong magnetic order, or give one to a crystal that really has none.", "Where Cu is beyond divalent, the gap and the moments can be false: r²SCAN with a U gave both to LaCuO₃, whose films are paramagnetic metals (Wang et al., arXiv:2504.07369, 2025)."], "caution": "The crystal's structure or ground state is in some doubt; see the notes after the results.", "values": {"sites": {"Cu1": {"Vzz_1e21_V_per_m2": -10.1, "asymmetry": 0.04, "Vzz_axis": "at 89° to its shortest bond (to Br)", "isotope": "63Cu", "quadrupole_coupling_size_MHz": 53.8, "highest_NQR_line_MHz": 26.9}, "Cu2": {"Vzz_1e21_V_per_m2": -8.97, "asymmetry": 0.05, "Vzz_axis": "at 90° to its shortest bond (to Br)", "isotope": "63Cu", "quadrupole_coupling_size_MHz": 47.7, "highest_NQR_line_MHz": 23.9}, "Pd": {"Vzz_1e21_V_per_m2": null}, "Br1": {"Vzz_1e21_V_per_m2": -28.7, "asymmetry": 0.2, "isotope": "79Br", "quadrupole_coupling_size_MHz": 214, "highest_NQR_line_MHz": 108}, "Br2": {"Vzz_1e21_V_per_m2": -25.8, "asymmetry": 0.21, "isotope": "79Br", "quadrupole_coupling_size_MHz": 193, "highest_NQR_line_MHz": 97.2}, "Br3": {"Vzz_1e21_V_per_m2": -31.1, "asymmetry": 0.4, "isotope": "79Br", "quadrupole_coupling_size_MHz": 232, "highest_NQR_line_MHz": 119}}}, "structure": {"cell": {"a": 14.494, "b": 6.996, "c": 7.091, "beta": 121.09}, "sites": [["Cu", "2a", 0, 0, 0], ["Cu", "4e", 0.25, 0.25, 0], ["Pd", "2b", 0, 0.5, 0], ["Br", "4i", 0.2318, 0, 0.7476], ["Br", "4i", 0.2536, 0, 0.2412], ["Br", "8j", -0.0039, 0.2484, 0.758]], "relaxed_in": "r²SCAN+U+rVV10 (U = 3 eV on Cu)", "starting_structure": "a calculated one from the Alexandria database"}, "ground_state": {"method": "r²SCAN+U+rVV10", "program": "dft", "energy_above_hull_meV_per_atom": 9, "magnetic_order": "antiferromagnetic"}, "notes_on_the_results": {"notes": ["In 10²¹ V/m², Vzz comes out as −24.4 (asymmetry 0.01) at Pd. That isn't given as a value, since it's what is left of large parts that cancel, on which our codes have disagreed.", "By Löwdin's projections, Cu1's d orbitals hold 9.53 electrons, and dxy + dx²−y² − (dxz + dyz)/2 − dz² is −0.44, with z along the axis of Vzz; Cu2's d orbitals hold 9.55 electrons, and dxy + dx²−y² − (dxz + dyz)/2 − dz² is −0.42, with z along the axis of Vzz. These counts move charge from anions to cations, so they compare only between sites with like neighbours, and to about 0.03 electron. A positive imbalance makes Vzz more positive, but uneven p orbitals, which aren't counted, often outweigh it.", "The gradients are those of the magnetic state, whose order, uneven filling of the orbitals or slight distortion can give a site a gradient or an asymmetry that the structure's symmetry forbids. Where it makes a site's atoms differ, the largest is given. Vzz runs from −28.7 to −27.6 at Br1 and from −25.8 to −24.2 at Br2. An NQR line leaves out the hyperfine field of that order, which would split it.", "The remaining notes are on the crystal's structure and ground state.", "In its magnetic order, a distortion shifts atoms by up to 0.02 Å, which is averaged out in the structure that is given.", "The electrons with a U may settle in several states, and this is the lowest that a search found in this cell."]}, "run_times": {"this_property": ["r²SCAN+U+rVV10 single point with electric field gradients (24 atoms, 144 k-points, spin-polarised): 99 s on 16 vCPUs (AMD EPYC).", "r²SCAN+U+rVV10 single point (24 atoms, 144 k-points, spin-polarised): 5.8 min on 16 vCPUs (Intel Xeon).", "Together these used 2.0 vCPU-hours."]}}